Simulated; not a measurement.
{"material": "amorphous Hf₇₆Y₁₈La₆ oxide", "nominal_atomic_percent": {"Hf": 26.39, "La": 2.08, "O": 65.28, "Y": 6.25}, "how_its_cells_were_made": "The learned potential PET-MAD-S 1.6 cooled 6 melts of about 98 atoms (starting temperature 4300 to 4500 K) at 94 to 300 K/ps, with its pressure corrected to DFT's, to 45% of their starting temperature, and then to 300 K in a few ps. VASP, in r²SCAN+rVV10 without spin, then relaxed each glass's atoms and volume at 0 K. Springs kept the hot anions from pairing. So fast a quench leaves more disorder than a real glass has, and the composition may really crystallise or unmix.", "cell": "Number 5 of 6. One cell's values scatter about the glass's.", "atoms_in_the_cell": {"Hf": 26, "La": 2, "O": 64, "Y": 6}, "structure": {"method": "A learned potential's quench, last relaxed in r²SCAN+rVV10 by our DFT code.", "cubic_cell_side_angstrom": 10.642, "positions_angstrom": {"Hf": [[2.38, 2.16, 7.72], [0.62, 10.03, 7.26], [5.39, 4.67, 2.8], [0.39, 5.18, 6.62], [2.49, 5.3, 1.85], [5.26, 9.46, 0.03], [0.38, 4.39, 9.62], [7.06, 10.11, 2.77], [9.59, 2.3, 6.64], [7.52, 7.01, 0.31], [5.64, 1.64, 8.87], [4.67, 1.58, 5.27], [2.12, 10.26, 10.4], [9.14, 7.67, 7.76], [1.86, 2.99, 4.13], [4.83, 7.91, 3.12], [2.12, 7.32, 9.23], [7.78, 6.77, 4.72], [10.21, 8.7, 1.28], [7.57, 2.83, 4.12], [5.59, 7.43, 7.8], [7.66, 3.15, 0.64], [3.53, 9.17, 6.17], [1.04, 7.59, 4.27], [7.72, 4.69, 7.68], [8.76, 10.45, 9.61]], "La": [[4.72, 4.77, 9.85], [7.19, 10.12, 6.37]], "O": [[7.98, 3.52, 6.06], [3.09, 3.04, 5.86], [3.27, 4.66, 3.72], [6.88, 8.61, 4.16], [6.65, 0.05, 9.5], [3.46, 8.75, 9.93], [3.4, 0.66, 6.69], [6.02, 1.49, 6.84], [1.09, 6.44, 2.66], [5.66, 6.26, 4.12], [5.54, 3.52, 4.66], [1.68, 6.25, 5.63], [6.51, 0.96, 4.1], [9.12, 0.75, 7.79], [7.83, 4.98, 3.72], [4.23, 6.42, 1.91], [1.61, 4.09, 7.8], [1.22, 8.29, 0.2], [10.28, 9.08, 8.73], [6.68, 5.22, 0.94], [4.48, 10.15, 4.66], [9.13, 5.98, 6.42], [9.73, 3.89, 8.0], [7.81, 8.99, 8.29], [2.25, 0.82, 1.3], [8.11, 6.3, 9.04], [5.86, 7.61, 9.84], [8.43, 8.89, 0.21], [5.13, 9.34, 7.44], [1.12, 3.79, 2.34], [5.81, 5.29, 7.4], [0.71, 1.35, 6.43], [7.21, 7.46, 6.53], [6.1, 0.29, 1.33], [4.03, 2.9, 8.55], [0.69, 9.15, 2.91], [9.69, 9.05, 6.15], [1.61, 0.48, 8.69], [0.34, 6.4, 8.4], [3.99, 3.93, 1.35], [6.39, 2.97, 2.34], [8.99, 10.13, 2.57], [1.97, 5.51, 10.49], [6.37, 8.29, 1.66], [9.55, 4.22, 0.36], [0.86, 1.35, 3.49], [9.64, 7.09, 4.05], [4.33, 7.32, 6.18], [8.66, 1.55, 0.09], [7.18, 3.32, 8.96], [8.91, 2.89, 2.52], [5.75, 2.65, 10.62], [9.28, 6.83, 1.31], [8.8, 1.34, 5.05], [10.61, 10.5, 0.27], [4.07, 9.43, 1.85], [1.5, 9.6, 5.32], [1.11, 2.69, 10.05], [3.76, 6.43, 8.55], [0.2, 3.71, 5.22], [3.5, 1.77, 3.56], [2.06, 8.62, 7.61], [4.14, 0.54, 10.06], [3.04, 8.09, 4.0]], "Y": [[4.12, 5.17, 5.79], [4.41, 1.71, 1.41], [10.22, 10.52, 4.34], [2.6, 10.34, 3.24], [9.79, 5.1, 2.58], [0.06, 1.9, 1.25]]}}, "density": {"method": "The volume that VASP's r²SCAN+rVV10 gave after the learned potential's quench.", "known_error": "It was 4% from the measured density (root mean square) in 45 oxide glasses and dense films.", "g_per_cm3": 8.92}, "thermal_conductivity": {"method": "Calculated by the harmonic theory of Allen and Feldman, in r²SCAN+rVV10 without spin, by our plane-wave PAW DFT code. That relaxed the cell's atoms again at its volume, to 0.003 eV/Å, and found its force constants by perturbation theory, at 500 eV and Γ. They were interpolated to 4×4×4 wavevectors, with the long-ranged forces of the Born charges. A mode's diffusivity sums its couplings to the others by the heat flux, and we gave that sum's delta function a Gaussian's standard deviation of 1.1 meV, which is four spacings of the lower half of the modes. The modes have Bose–Einstein statistics, and the structure is frozen at every temperature. Anharmonicity, the long free paths of sound waves, any electrons' heat and a film's interfaces are left out.", "known_error": "It usually reads low, and it failed its check on films. For about 55 bulk oxide glasses at room temperature, it gave a median 0.8 of the measured value, and 0.65 to 1.1 for eight in ten. About a quarter of those were measured as diffusivities, which we multiplied by our own heat capacities. For 19 oxide and nitride films the median was 0.8 too, but that range was 0.5 to 1.6, and it predicted the changes between one laboratory's films no better than assuming none. In–Zn and In–Ga–Zn oxides read 0.45 to 0.75, and no oxide of Hf or Zr could be checked. Other temperatures are nearly unchecked, and the cold values can be much lower still, as Si₃N₄'s was at 100 K.", "cautions": ["Some of these results are doubtful; see the notes after them."], "at_300_k_w_per_m_k": 0.902, "along_x_y_and_z_at_300_k_w_per_m_k": [0.927, 0.94, 0.841], "by_temperature_w_per_m_k": {"100 K": 0.443, "150 K": 0.617, "200 K": 0.746, "250 K": 0.838, "300 K": 0.902, "400 K": 0.982, "500 K": 1.03, "600 K": 1.05}, "notes_on_the_results": {"cautions": ["In this cell, some interpolated modes away from Γ are imaginary, and are left out."]}}, "dielectric_response": {"method": "Perturbation theory in r²SCAN+rVV10 by our DFT code, on a shifted 2×2×2 mesh, with the ions' part from the harmonic modes at Γ. One soft mode can dominate that part in a cell.", "known_error": "These weren't themselves checked against measurements. In 356 oxide cells both constants were a median 2% above those of a method in VASP, whose static constant erred by about 25% against measured oxides. That one was 1.6 to 1.8 times too high for five of nine films with much La or Zr, and only 0.4 to 0.6 of the four highest measured constants, those of Nb₂O₅, SrTa₂O₆, LaLuO₃ and a bismuth borate.", "electronic_dielectric_constant": 4.46, "static_dielectric_constant": 23.3, "mean_born_charges_e": {"Hf": 5.01, "La": 4.22, "O": -2.54, "Y": 3.94}}, "notes_on_the_results": {"remarks": ["1 of the 6 melts showed Bragg peaks at first, and ended amorphous only when cooled again, faster."]}, "run_times": ["r²SCAN+rVV10 relaxation, perturbation theory with a field and Allen–Feldman sums in our DFT code (98 atoms): 909 s on 16 vCPUs (AMD EPYC)."]}